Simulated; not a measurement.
{"formula": "Ba2CaMnFe2F14", "space_group": "C2/c", "property": "magnetic ground state among collinear orders", "method": {"name": "r²SCAN+U (U = 1.7 eV on Mn and 2.5 eV on Fe)", "program": "dft", "known_error": "On oxides and halides with a U in our tests, it told rightly whether a magnet has a net moment or is an antiferromagnet in 158 of 184, missed measured ordered moments by 0.3 μB on average, and gave an order to 10 of 11 that really have none. Its competing phases and elements may have used any of our builds. Put on one zero, their energies agreed within 0.13 meV per atom in nine of ten, but about one magnetic run in fifty ended in another state."}, "notes": ["The moments are spins alone, and a site's is that within a sphere whose radius is about 0.4 of its atom's shortest bond.", "A label such as F1 counts that element's sites, in the structure's order.", "In our tests on five chlorides and bromides, the gap in r²SCAN with a U was up to 1.5 eV too narrow. We have tested no fluoride, whose gap may be several eV too narrow."], "caution": "Some of these results are doubtful; see the notes after them.", "structure": {"cell": {"a": 13.727, "b": 5.388, "c": 14.984, "beta": 91.39}, "sites": [["Ba", "8f", 0.1921, 0.4522, 0.1221], ["Ca", "4e", 0, 0.9428, 0.25], ["Mn", "4a", 0, 0, 0], ["Fe", "8f", 0.1192, 0.4947, 0.3761], ["F", "8f", 0.0106, 0.4029, 0.6565], ["F", "8f", 0.0557, 0.0957, 0.1226], ["F", "8f", 0.085, 0.3223, 0.4839], ["F", "8f", 0.126, 0.2161, 0.2966], ["F", "8f", 0.1279, 0.2014, 0.9517], ["F", "8f", 0.161, 0.2869, 0.7778], ["F", "8f", 0.2528, 0.4436, 0.4108]], "relaxed_in": "r²SCAN+U (U = 1.7 eV on Mn and 2.5 eV on Fe)", "starting_structure": "a calculated one from the Materials Project"}, "values": {"magnetic_order": "ferrimagnetic", "kind_of_order_is_decided_in_this_method": false, "net_moment_μB_per_formula_unit": 5.0, "magnetisation_T": 0.21, "site_moments_μB": {"Mn": -4.16, "Fe": 4.05, "F1": 0.09, "F3": 0.07, "F4": 0.1, "F5": 0.05, "F6": 0.08, "F7": 0.11}, "list_of_orders": [{"order": "spins opposed in all of the Fe–Mn pairs at 3.67 Å, none of the Fe–Fe pairs at 4.95 Å, none of the Fe–Mn pairs at 5.51 Å and all at 6.42 Å", "energy_meV_per_magnetic_atom": -30}, {"order": "spins opposed in all of the Fe–Mn pairs at 3.67 Å, all of the Fe–Fe pairs at 4.95 Å, none of the Fe–Mn pairs at 5.51 Å and none at 6.42 Å", "energy_meV_per_magnetic_atom": -29}, {"order": "the ground state's order (spins opposed in all of the Fe–Mn pairs at 3.67 Å, none of the Fe–Fe pairs at 4.95 Å, all of the Fe–Mn pairs at 5.51 Å and all at 6.42 Å)", "energy_meV_per_magnetic_atom": -29}, {"order": "parallel spins", "energy_meV_per_magnetic_atom": 0}]}, "ground_state": {"method": "r²SCAN+U", "program": "dft", "energy_above_hull_meV_per_atom": 0}, "notes_on_the_results": {"notes": ["By their coarse meshes of k-points, the list's energies can be several meV off.", "The magnetic order is undecided, since the lowest states are too close to rank with confidence. One of them has opposed spins and no net moment, and the values are for another. Spins are opposed in all of the Fe–Mn pairs at 3.66 Å and in all at 3.70 Å.", "No state is clearly lower than this one, of those found from 19 collinear starts. The list's distances and energies, per Mn or Fe atom, are from rougher runs with fewer k-points, on the structure relaxed from parallel spins. With the two compared states relaxed and with the full k-points, this state lies 32 meV per Mn or Fe atom below parallel spins. The list leaves out further states, from −29 up."]}}